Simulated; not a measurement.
{"formula": "Cs2TaBr2Cl4", "space_group": "I4/mmm", "property": "effective masses", "method": {"name": "r²SCAN+rVV10 without spin–orbit coupling or phonons, as the bare bands' conductivity masses, averaged over each edge's carriers at 300 K", "program": "The DFT code and BoltzTraP2 26.3.1", "known_error": "We have no test on magnets, whose masses depend strongly on the functional."}, "notes": ["A carrier's mass is the harmonic mean over directions.", "The distance to the next band is the least at one k-point, among the states within 0.1 eV of the edge.", "The masses are averaged over magnetic domains.", "A density-of-states mass is that of one band with both spins which would hold as many carriers.", "Spin–orbit coupling on its heavy atoms can change the masses markedly.", "The moments are held in their order, which a real crystal may have lost at 300 K. Another order, even of nearly the same energy, can halve or double a heavy mass.", "Coordinates of k are in the reciprocal axes of the conventional cell.", "The remaining notes are on the crystal's structure and ground state.", "Without a U, the gap in r²SCAN+rVV10 of a compound with moments on an open d shell can be several times too narrow.", "The magnetic orders were compared without spin–orbit coupling, which is strong on Ta, and can change which is lowest.", "r²SCAN+rVV10 can choose the wrong magnetic order, or give one to a crystal that really has none."], "caution": "Some of these results are doubtful; see the notes after them.", "values": {"electron_mass_mₑ": 2.6, "electron_masses_by_direction_mₑ": {"in the ab plane": 2.6, "along c": 2.5}, "electron_density_of_states_mass_mₑ": 2.1, "effective_density_of_conduction_states_at_300_K_per_cm3": 7.5e+19, "conduction_bottom_at": "Γ", "distance_to_the_next_conduction_band_of_its_spin_eV": 0.0, "distance_to_the_conduction_bottom_of_the_other_spin_eV": 0.38, "hole_mass_mₑ": 1.9, "hole_masses_by_direction_mₑ": {"in the ab plane": 2.1, "along c": 1.6}, "hole_density_of_states_mass_mₑ": 1.1, "effective_density_of_valence_states_at_300_K_per_cm3": 3.1e+19, "valence_top_at": "zone-boundary point k = (0, 0, 1)", "distance_to_the_next_valence_band_of_its_spin_eV": "over 3", "distance_to_the_valence_top_of_the_other_spin_eV": 2.74}, "structure": {"cell": {"a": 7.367, "c": 10.36}, "sites": [["Cs", "4d", 0, 0.5, 0.25], ["Ta", "2a", 0, 0, 0], ["Br", "4e", 0, 0, 0.2501], ["Cl", "8h", 0.2311, 0.2311, 0]], "relaxed_in": "r²SCAN+rVV10", "starting_structure": "a calculated one, made by putting other elements into a structure from the Materials Project or the Crystallography Open Database and relaxing it with the learned potential PET-OMat"}, "ground_state": {"method": "r²SCAN+rVV10", "program": "dft", "energy_above_hull_meV_per_atom": 0, "magnetic_order": "ferromagnetic", "kind_of_order_is_decided_in_this_method": false}, "notes_on_the_results": {"notes": ["Holes, whose edge lies at the zone-boundary point k = (0, 0, 1): 2.12 mₑ in the ab plane and 1.57 along c, with a harmonic mean of 1.90. Their density-of-states mass, that of one band with both spins which would hold as many carriers as all their valleys do, is 1.15 mₑ. At the edge's own wavevector, the next band of its spin lies 3.41 eV lower. Among the states within 0.1 eV of the edge, that vertical distance falls to about 3.11 eV. The other spin's edge lies about 2.74 eV lower.", "The gap of these bands, 0.20 eV, is well under HSE06's, 1.12, so their edges may be other states than the real ones, or have other shapes.", "The remaining notes are on the crystal's structure and ground state.", "The crystal's relaxation began in space group Fmmm with 9 atoms in the primitive cell, and ended within 0.03 Å of the higher symmetry of space group I4/mmm.", "The magnetic order is undecided, since the lowest states are too close to rank with confidence.", "The gap depends on the order: in r²SCAN+rVV10 and on the same k-points, another state, with opposed spins and no net moment, has a gap that is 0.20 eV wider.", "A distortion to a lower symmetry strains the crystal by up to 0.3% and shifts atoms by up to 0.02 Å, which is averaged out in the structure that is given."]}, "run_times": {"this_property": ["r²SCAN+rVV10 single point with band energies, 5 runs (9 atoms, 5×5×5 k-mesh, spin-polarised): from 24 s (bands at 112 k-points) to 40 s (bands at 320 k-points) on 16 vCPUs (Intel Xeon), summing to 2.5 min.", "BoltzTraP2, band interpolation and Boltzmann transport (9 atoms, 5 bands, 638 irreducible k-points): 10 s on 4 vCPUs (AMD EPYC).", "Together these used 41 vCPU-minutes."]}}